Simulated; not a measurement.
{"material": "NiAl₃ with Co on 2 of 8 Ni sites and Sb on 7 of 24 Al sites", "family": "alloyed compounds of solder joints and wire bonds", "design": {"compound": "NiAl3", "pad_additive": "Co", "pad_percent": 30, "solder_additive": "Sb", "solder_percent": 30}, "formula": "Ni6Co2Al17Sb7", "started_from": "a structure of the plain compound from a list of calculated crystals, which a learned potential may have relaxed", "space_group_of_that_start": "Pnma", "method": "r²SCAN, at 0 K, with the cell and atoms relaxed and without spin–orbit coupling", "check_against_measurements": {"summary": "For plain compounds the change of volume passed its check against diffraction, where differences between two missed by 1.6 percentage points (root mean square, 106 crystals), or 2.1 for those of Fe and Co (19). So did an additive's effect on it in alloys without Fe or Co, missing by 0.8 in 10 series. The heat was compared with calorimetry on 52 crystals, and on 11 additions, whose effects it missed by 3.7 kJ for each mole of atoms, against a bar of 2.5, and the energy above rivals is unchecked.", "properties": {"change of volume": {"bar": "missed, with an error in an additive's effect of 1.01 percentage points in alloys with Fe or Co, the only ones that missed, against a bar of 1 and 1.7 for predicting no change", "least_change_taken_as_resolved": "2.2 percentage points"}, "heat of reaction": {"bar": "missed, with an error in a change of 11 kJ for each mole of atoms, against a bar of 8 and 27 for predicting no change", "least_change_taken_as_resolved": "11.1 kJ/mol of atoms"}}}, "warnings": "The compound is in the lowest of the ordered structures that were tried, which isn't always the one that is known, and it may form only when hot or under pressure. Most measured compounds of Cu, Ni, Fe and Co give out more heat than is calculated, so a positive heat needn't mean that one doesn't form. The rivals are the elements and a list of binary compounds, calculated in the same way, with no solid solutions or ternary compounds. Phonons aren't tested.", "volume_change_on_forming_from_the_solid_elements_percent": -10.2, "heat_of_formation_kJ_per_mole_of_atoms": -18.95, "energy_above_its_rivals_kJ_per_mole_of_atoms": 26.6, "rivals_lowest_mixture_by_shares_of_the_atoms": {"CoAl": 0.125, "Ni3Al4": 0.438, "SbAl": 0.438}, "largest_move_of_an_atom_on_relaxing_angstrom": 0.31, "largest_strain_of_the_cells_shape_percent": 7.2, "passes_the_test_of_stability": false, "test_of_stability": "On relaxing, no atom moves by over 0.6 Å and the cell's shape strains by at most 12%. The crystal also lies at most 5 kJ for each mole of atoms above its rivals, or, if the compound without additives already lies above its own rivals, at most 5 kJ more than that.", "volume_cubic_angstrom_per_atom": 16.166, "density_g_per_cm3": 5.717, "structure_before_relaxing": {"cell_angstrom": [[8.4646, 0.0, 0.0], [-2.6052, 8.0537, 0.0], [-2.9297, -4.0269, 7.61]], "symbols": ["Al", "Al", "Al", "Al", "Al", "Al", "Al", "Al", "Al", "Sb", "Sb", "Sb", "Co", "Ni", "Co", "Ni", "Sb", "Al", "Al", "Al", "Al", "Al", "Al", "Al", "Al", "Sb", "Sb", "Sb", "Ni", "Ni", "Ni", "Ni"], "fractional_positions": [[0.33615, 0.33013, 0.75], [0.04225, 0.87299, 0.55532], [0.23692, 0.06767, 0.94468], [0.31767, 0.98692, 0.44468], [0.18233, 0.51308, 0.55532], [0.26308, 0.43233, 0.05532], [0.37701, 0.70775, 0.94468], [0.45775, 0.62701, 0.44468], [0.12299, 0.79225, 0.05532], [0.41987, 0.91385, 0.75], [0.16385, 0.16987, 0.25], [0.08013, 0.58615, 0.25], [0.53287, 0.66436, 0.75], [0.08564, 0.71713, 0.75], [0.96713, 0.83564, 0.25], [0.41436, 0.78287, 0.25], [0.83615, 0.83013, 0.75], [0.54225, 0.37299, 0.55532], [0.73692, 0.56767, 0.94468], [0.81767, 0.48692, 0.44468], [0.68233, 0.01308, 0.55532], [0.76308, 0.93233, 0.05532], [0.87701, 0.20775, 0.94468], [0.95775, 0.12701, 0.44468], [0.62299, 0.29225, 0.05532], [0.91987, 0.41385, 0.75], [0.66385, 0.66987, 0.25], [0.58013, 0.08615, 0.25], [0.03287, 0.16436, 0.75], [0.58564, 0.21713, 0.75], [0.46713, 0.33564, 0.25], [0.91436, 0.28287, 0.25]]}, "structure_after_relaxing": {"cell_angstrom": [[8.2686, 0.4719, -0.0176], [-2.0918, 8.212, -0.0015], [-3.1049, -4.3499, 7.5188]], "symbols": ["Al", "Al", "Al", "Al", "Al", "Al", "Al", "Al", "Al", "Sb", "Sb", "Sb", "Co", "Ni", "Co", "Ni", "Sb", "Al", "Al", "Al", "Al", "Al", "Al", "Al", "Al", "Sb", "Sb", "Sb", "Ni", "Ni", "Ni", "Ni"], "fractional_positions": [[0.34716, 0.34772, 0.75348], [0.04891, 0.89736, 0.56192], [0.21982, 0.07511, 0.93862], [0.33215, 0.98723, 0.46254], [0.16885, 0.50854, 0.54857], [0.28844, 0.43384, 0.05706], [0.37114, 0.70074, 0.94795], [0.45566, 0.61278, 0.44365], [0.1198, 0.77904, 0.04284], [0.41284, 0.92444, 0.75757], [0.15596, 0.14647, 0.24055], [0.08938, 0.57363, 0.24297], [0.50075, 0.64599, 0.74987], [0.08049, 0.73488, 0.74543], [0.99296, 0.84837, 0.24647], [0.42138, 0.77345, 0.25841], [0.79818, 0.81261, 0.74843], [0.52236, 0.3684, 0.55591], [0.73032, 0.57012, 0.94356], [0.80823, 0.4942, 0.43967], [0.69916, 0.00844, 0.56493], [0.74893, 0.91964, 0.05031], [0.8856, 0.20277, 0.94047], [0.97158, 0.13535, 0.44975], [0.61347, 0.29609, 0.05053], [0.90631, 0.42454, 0.74202], [0.70328, 0.6899, 0.25885], [0.5904, 0.07281, 0.25752], [0.05661, 0.19751, 0.75151], [0.59577, 0.22852, 0.754], [0.46244, 0.31665, 0.25271], [0.90166, 0.27287, 0.24191]]}, "additives_sites": "One ordered arrangement, the lowest that the learned potential PET-MAD found on relaxing candidates. It also gave the starting volume.", "run_times": ["search of arrangements with the learned potential PET-MAD (32 atoms): 236 s on 16 vCPUs (Intel Xeon).", "r²SCAN relaxation of the cell (32 atoms): 2,952 s on 16 vCPUs (Intel Xeon).", "r²SCAN relaxation of the cell (32 atoms): 743 s on 60 vCPUs (AMD EPYC).", "r²SCAN bands in the DFT code (32 atoms): 71 s on 60 vCPUs (AMD EPYC)."]}